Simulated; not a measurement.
{"formula": "Ti6TaBi", "space_group": "Amm2", "property": "Bader charges", "method": {"name": "r²SCAN, with Bader's analysis of the density", "program": "our DFT code", "known_error": "In our tests on over 100 crystals, our DFT code's and VASP's mean charges of an element differed by 0.01 e in the median, and by about 0.3 e at most, in perchlorates, where our DFT code's match a calculation with all the electrons."}, "notes": ["Sites are numbered by element in the order of the structure's list, and are given only where an element's atoms differ by 0.05 e or more.", "A Bader charge is not an oxidation state: in a salt it's usually smaller, and in an alloy it also counts how the atoms share the space.", "Our own script averages the atoms' charges, and gives any maximum of the density on a bond between two like atoms of a non-metal or metalloid to those atoms.", "Electrons between the atoms, as in an electride, count as an atom's unless the density has a maximum there.", "The values leave out spin–orbit coupling.", "The remaining notes are on the crystal's structure and ground state.", "r²SCAN can give a metal moments that are too large, or that the real one lacks, and can choose the wrong order."], "caution": "The crystal's structure or ground state is in some doubt; see the notes after the results.", "structure": {"cell": {"a": 4.687, "b": 6.571, "c": 9.51}, "sites": [["Ti", "2a", 0, 0, 0], ["Ti", "2b", 0.5, 0, 0.2312], ["Ti", "4d", 0, 0.2272, 0.2409], ["Ti", "4e", 0.5, 0.2438, 0.484], ["Ta", "2a", 0, 0, 0.4847], ["Bi", "2b", 0.5, 0, 0.7371]], "relaxed_in": "r²SCAN", "starting_structure": "a calculated one from the Alexandria database"}, "values": {"mean_charges_e": {"Ti": 0.5, "Ta": -1.55, "Bi": -1.47}, "charges_of_unlike_sites_e": {"Ti1": 0.34, "Ti2": 0.49, "Ti3": 0.47, "Ti4": 0.63}, "mean_basin_volumes_Å3": {"Ti": 14.8, "Ta": 27.8, "Bi": 29.7}}, "ground_state": {"method": "r²SCAN", "program": "our DFT code", "energy_above_hull_meV_per_atom": 58, "magnetic_order": "antiferromagnetic"}, "notes_on_the_results": {"notes": ["The remaining notes are on the crystal's structure and ground state.", "A non-collinear magnetic order, of which none was calculated, is likely to be lower.", "In its magnetic order, a distortion shifts atoms by up to 0.02 Å, which is averaged out in the structure that is given."]}, "run_times": {"this_property": ["Our DFT code, r²SCAN single point with Bader charges (16 atoms, 336 k-points, spin-polarised): 2.6 min on 16 vCPUs (Intel Xeon)."]}}